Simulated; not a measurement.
{"formula": "SrRhIrP2", "space_group": "P3_221", "property": "Mössbauer parameters", "of": {"nucleus": "193Ir"}, "method": {"name": "r²SCAN", "program": "dft", "known_error": "These runs use's own PAW data, which differ from the ground state's."}, "notes": ["Spin–orbit coupling is left out, which can move the gradients at and beside Ir. In our tests it moved some heavy elements' by next to nothing, and Bi's in Bi₂Se₃ by over half."], "caution": "The crystal's structure or ground state is in some doubt; see the notes after the results.", "structure": {"cell": {"a": 6.729, "c": 7.075}, "sites": [["Sr", "3a", 0.4013, 0, "2/3"], ["Rh", "3a", 0.8716, 0, "2/3"], ["Ir", "3b", 0.4855, 0, "1/6"], ["P", "6c", 0.1216, 0.7831, 0.0404]], "relaxed_in": "r²SCAN", "starting_structure": "a calculated one, made by putting other elements into a structure from the Materials Project or the Crystallography Open Database and relaxing it with the learned potential PET-OMat"}, "values": {"sites": {"Ir": {"isomer_shift_mm_per_s": 0.26, "quadrupole_splitting_mm_per_s": 2.45, "Vzz_1e21_V_per_m2": 15.2, "asymmetry": 0.51, "Vzz_axis": "at 45° to its shortest bond (to P)"}}}, "ground_state": {"method": "r²SCAN", "program": "dft", "energy_above_hull_meV_per_atom": 0, "magnetic_order": "none"}, "notes_on_the_results": {"notes": ["The parameters are for atoms at rest. Velocities are for the γ ray of 73 keV. The splitting has the sign of eQVzz, for the ground level's tabulated quadrupole moment Q of +751 mb (Stone, IAEA, INDC(NDS)-0833, 2021).", "By Löwdin's projections in the DFT code, Ir's d orbitals hold 8.04 electrons, and dxy + dx²−y² − (dxz + dyz)/2 − dz² is −0.04, with z along the axis of Vzz. These counts move charge from anions to cations, so they compare only between sites with like neighbours, and to about 0.03 electron. A positive imbalance makes Vzz more positive, but uneven p orbitals, which aren't counted, often outweigh it.", "The isomer shift is against Ir metal, from the density at the nucleus by a straight line that is fitted to the measured shifts of 7 sites. So few sites make the known error itself unsure, and five of them are complex ions, which we calculated in salts of our own choice.", "The remaining notes are on the crystal's structure and ground state.", "In r²SCAN, a gap as narrow as this crystal's is often half the real one, or less."]}, "run_times": {"this_property": ["r²SCAN single point with electric field gradients (15 atoms, 144 k-points): 57 s on 4 vCPUs (Intel Xeon).", "r²SCAN single point (15 atoms, 144 k-points): 32 s on 4 vCPUs (AMD EPYC).", "Together these used 5.9 vCPU-minutes."]}}